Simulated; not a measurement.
{"formula": "MnCo2Sn3", "space_group": "Cmmm", "property": "plasma frequency and Fermi velocity", "method": {"name": "r²SCAN", "program": "The DFT code and BoltzTraP2 26.3.1", "known_error": "In our tests on 28 metals, its plasma frequencies missed the measured ones by 13% in the median and were mostly too high, most of all in the magnets Fe and FeSn, at 1.7 and 2.6 times the measured."}, "notes": ["BoltzTraP2 interpolated the bands from 779 irreducible k-points. The sums over the Fermi surface are at 300 K, without spin–orbit coupling, averaged over magnetic domains. The plasma frequency is Drude's, unscreened. All electrons are taken to have one mean free path λ, which isn't calculated. Correlations that make electrons heavier are left out.", "These are the figures of the magnetic order that is given, and can change much with that order.", "The remaining notes are on the crystal's structure and ground state.", "r²SCAN puts the magnetic metals Cr, Fe and Co too low in energy beside many of their compounds, so one that has been made can seem unstable, most of all where that element is among its competing phases. r²SCAN puts grey tin, the reference for Sn, about 0.1 eV per atom too far below white tin, the metal (against the real difference in Mehl et al., arXiv:2010.07168). So a metal's formation energy can be about 0.1 eV too high for each Sn atom, as our fit to measured intermetallics also finds, with a wide scatter. That changes its energy above the hull only where elemental Sn is a competing phase.", "A non-collinear magnetic order, of which none was calculated, may be lower.", "r²SCAN can give a metal moments that are too large, or that the real one lacks, and can choose the wrong order."], "caution": "The crystal's structure or ground state is in some doubt; see the notes after the results.", "values": {"plasma_frequency_eV": 1.3, "rms_fermi_velocity_1e5_m_per_s": 1.94, "resistivity_times_mean_free_path_1e-16_ohm_m2": 62.2, "lowest_plasma_frequency_eV": 1.09, "highest_plasma_frequency_eV": 1.5, "resistivity_times_mean_free_path_along_best_axis_1e-16_ohm_m2": 49.5, "resistivity_times_mean_free_path_along_worst_axis_1e-16_ohm_m2": 79.5}, "structure": {"cell": {"a": 5.464, "b": 8.919, "c": 4.401}, "sites": [["Mn", "2a", 0, 0, 0], ["Co", "4e", 0.25, 0.25, 0], ["Sn", "2b", 0.5, 0, 0], ["Sn", "4j", 0, 0.1754, 0.5]], "relaxed_in": "r²SCAN", "starting_structure": "a calculated one from the Open Quantum Materials Database"}, "ground_state": {"method": "r²SCAN", "program": "dft", "energy_above_hull_meV_per_atom": 83, "magnetic_order": "antiferromagnetic"}, "notes_on_the_results": {"notes": ["The plasma frequency is 1.50 eV along c, 1.27 along a and 1.09 along b, with a root mean square of 1.30. On their own k-mesh, these sums have 0.31 states per eV and atom at the Fermi level.", "The resistivity times λ is 49.5 × 10⁻¹⁶ Ω m² along c, 64.8 along a and 79.5 along b, with a harmonic mean of 62.2.", "The remaining notes are on the crystal's structure and ground state.", "In its magnetic order, a distortion strains the crystal by up to 0.2% and shifts atoms by up to 0.06 Å, which is averaged out in the structure that is given."]}, "run_times": {"this_property": ["r²SCAN single point with band energies, 6 runs (12 atoms, 384 k-points, spin-polarised): from 45 s (bands at 110 k-points) to 90 s (bands at 389 k-points) on 16 vCPUs (AMD EPYC), summing to 7.4 min.", "BoltzTraP2, band interpolation and Boltzmann transport, 3 runs (12 atoms, 12 bands): from 5 s (110 irreducible k-points) to 8 s (779 irreducible k-points) on 4 vCPUs (AMD EPYC), summing to 19 s.", "Together these used 2.0 vCPU-hours."]}}